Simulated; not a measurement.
{"formula": "MgHgZn2S4", "space_group": "I-42m", "property": "point defect", "of": {"defect": "Li on Mg's site"}, "method": {"name": "DD-RSH-CAM supercell at one k-point, with the atoms held where r²SCAN left them after a search in PBEsol, and corrected for its size", "program": "VASP 6.6.1, with our DFT code for the band gap and the permittivities, and pydefect 0.10.1 for the correction", "known_error": "Four deep acceptors' levels were 0.4 to 1.2 eV deeper than measured."}, "notes": ["Charges from +1 to −1 were calculated, in a supercell of 48 atoms whose images lie 10.4 Å apart. There, at one mean-value k-point, away from Γ, VASP relaxed nine defect structures with PBEsol, and then, with r²SCAN, the best at each charge that the defect held. A relaxation stops, often at its first step in the second functional, once it is predicted to gain under 4 meV more in the first or 8 meV in the second, and that gain is counted. One that runs out of steps may have up to 50 meV left. The size correction (after Kumagai and Oba) uses a static permittivity of 9.9.", "VASP then ran DD-RSH-CAM on four of the defect's structures and on the perfect cell, with the atoms held. Those are the states that were stable in r²SCAN or might become so, and the hybrid hasn't tested any other charge. The valence-band top is the perfect cell's highest level, moved by r²SCAN's step from its k-point to the true top, and the gap of 3.3 eV is DD-RSH-CAM's by our DFT code. These values leave out spin–orbit coupling, which hardly changes the ground state's gap. DD-RSH-CAM's share of exact exchange falls from 100% at short range to 18% at long range, which is the inverse of the crystal's electronic permittivity, and is half way between at 0.4 Å.", "This Li has no valence electron left to give once the defect's charge is −1, so at +1 the further holes are on the host's atoms. Only the nearest neighbours are listed, so longer bonds may be left out.", "The remaining notes are on the crystal's structure and ground state.", "The gap in r²SCAN is typically 20 to 30% too narrow, by our tests."], "values": {"host_band_gap_eV": 3.3, "stable_charges": [1, -1], "transition_levels": [{"charges": "+1/-1", "above_valence_band_eV": 1.03, "below_conduction_band_eV": 2.26}]}, "structure": {"cell": {"a": 5.544, "c": 11.337}, "sites": [["Mg", "2a", 0, 0, 0], ["Hg", "2b", 0, 0, 0.5], ["Zn", "4d", 0, 0.5, 0.25], ["S", "8i", 0.2406, 0.2406, 0.1358]], "relaxed_in": "r²SCAN", "starting_structure": "a calculated one from the Alexandria database"}, "ground_state": {"method": "r²SCAN", "program": "our DFT code", "energy_above_hull_meV_per_atom": 31, "magnetic_order": "none"}, "notes_on_the_results": {"notes": ["As the Fermi level rises through the gap, the defect's charge goes from +1 to −1. (+1/−1) lies 1.03 eV above the valence-band top and 2.26 eV below the conduction-band bottom. It takes more than one electron at once (negative U), and there the charge 0 lies 0.52 eV higher.", "Counting from the valence-band top, the study from r²SCAN's energies, in HSE06's gap of 2.7 eV, has (+1/−1) at 0.60 eV. That puts (+1/−1) 2.08 eV below HSE06's conduction-band bottom.", "At a charge of −1, it has 4 S at 2.39 Å, where Mg had 4 S at 2.44 Å. At a charge of +1, it has 4 S at 2.29 to 2.42 Å, where Mg had 4 S at 2.44 Å, and lies 0.4 Å off the site, and 2 S atoms have moved 0.9 Å off their sites, and two S have formed a bond of 2.12 Å."]}, "run_times": {"this_property": ["Our DFT code, r²SCAN DFPT permittivity and Born charges with their ground state (8 atoms, 5×5×5 k-mesh, further k-points of its own for the field's response): 11 s on 16 vCPUs (AMD EPYC).", "Our DFT code, RPA@r²SCAN dielectric matrix at one q-point with its ground state (8 atoms, 4 k-points, 727 empty bands, 150 eV screening cutoff): 13 s on 16 vCPUs (AMD EPYC).", "Our DFT code, DD-RSH-CAM single point (8 atoms, 75 k-points): 35 s on 16 vCPUs (AMD EPYC).", "Our DFT code, r²SCAN single point (8 atoms, 75 k-points): 6 s on 4 vCPUs (AMD EPYC).", "Our DFT code, HSE06 single point (8 atoms, 75 k-points): 24 s on 16 vCPUs (AMD EPYC).", "Our DFT code, r²SCAN single point with band energies (8 atoms, 147 k-points, bands at 4 k-points): 8 s on 4 vCPUs (AMD EPYC).", "Our DFT code, r²SCAN DFPT Γ-point phonons, permittivity and Born charges with their ground state (8 atoms, 5×5×5 k-mesh, further k-points of its own for the field's response): 35 s on 16 vCPUs (AMD EPYC).", "pydefect, finite-size charge corrections, 16 runs: 2 to 3 s each on 4 vCPUs (AMD EPYC), summing to 46 s.", "Its runs, timed or not, include those on the perfect crystal, and the semilocal search for the defect's structures."]}}